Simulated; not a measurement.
{"formula": "Hg2BrF3", "space_group": "C2/m", "property": "refractive index and optical absorption", "method": {"name": "r²SCAN+rVV10 by independent particles, moved to HSE06's gap, without excitons, local fields, phonons or spin–orbit coupling", "program": "dft", "known_error": "In our tests on 54 crystals with direct gaps over 1.2 eV, it missed the refractive index measured below the gap by 3% on average, while Abbe numbers were about a quarter too high, and absorption near the edge was often only half the measured."}, "notes": ["Local fields would lower the index and the absorption most for light polarised perpendicular to its layers. In our tests on four layered semiconductors, that index less the one within the layers was 0.2 to 0.6 too high, so a large birefringence may be half the real one, and a small one many times too small or of the wrong sign. If p, d or f levels of Hg form a band edge, spin–orbit coupling mixes them, which can brighten a weak or forbidden transition, though not one that parity forbids, and can shrink the spread between polarisations.", "The onsets share the error of HSE06's gap. In our tests on 150 semiconductors to which it gave 1 to 4 eV, HSE06 missed the measured gap by 0.3 eV on average, and was up to about 1 eV too narrow in ionic ones.", "The remaining notes are on the crystal's structure and ground state.", "The gap of a halide in r²SCAN+rVV10 is typically 25 to 35% too narrow, by our tests."], "caution": "Some of these results are doubtful; see the notes after them.", "values": {"refractive_index_at_long_wavelengths": 1.98, "electronic_permittivity": 3.92, "refractive_index_at_589_nm": 2.06, "refractive_index_at_589_nm_by_polarisation": {"along b": 1.93, "nearly perpendicular to the ab plane": 2.08, "at 9° from a": 2.17}, "birefringence_at_long_wavelengths": 0.207, "birefringence_at_589_nm": 0.241, "abbe_number": null, "onset_of_direct_absorption_at_1_per_μm_eV": 2.72, "onset_above_band_gap_eV": 0.28, "onset_of_direct_absorption_at_10_per_μm_eV": 3.95, "direct_absorption_at_589_nm_per_μm": 0, "efficiency_of_an_ideal_solar_cell_0.5_μm_thick_by_direct_absorption_percent": 7.4}, "structure": {"cell": {"a": 12.984, "b": 4.03, "c": 8.659, "beta": 110.03}, "sites": [["Hg", "4i", 0.1135, 0, 0.3925], ["Hg", "4i", 0.3495, 0, 0.2052], ["Br", "4i", 0.145, 0, 0.0817], ["F", "4i", 0.0825, 0, 0.6468], ["F", "4i", 0.309, 0, 0.4649], ["F", "4i", 0.478, 0, 0.7494]], "relaxed_in": "r²SCAN+rVV10", "starting_structure": "a calculated one from the Alexandria database"}, "ground_state": {"method": "r²SCAN+rVV10", "program": "dft", "energy_above_hull_meV_per_atom": 15, "magnetic_order": "none"}, "notes_on_the_results": {"notes": ["Every transition is moved up by 0.90 eV, which makes the least direct gap 2.60 eV, as in HSE06. The band gap in HSE06 is 2.44 eV, and without phonons nothing is absorbed between the two.", "The transition across r²SCAN+rVV10's least direct gap, at Γ, is forbidden or nearly so: its Kane energy 2|p|²/m is under 0.01 eV. The first transition at that point whose mean Kane energy is 1 eV or more lies 0.09 eV higher.", "Some polarisation reaches 1 per μm at 2.69 eV, and at 3.00 eV all of them do, a spread of 0.30 eV. The first polarisation lies along b and the last at 39° from c, 90° apart.", "Up to 10 eV, the mean ε₂, smoothed by 0.1 eV, has peaks of 3.4 at 5.5 eV, 3.1 at 7.2 eV, 3.2 at 8.7 eV and 3.5 at 9.7 eV.", "The mean index rises by 0.0887 from 656 to 486 nm, for an Abbe number of 12.0, which doesn't count, since the crystal absorbs at or near those wavelengths.", "Sunlight (AM1.5G) offers 7.0 mA/cm² above the band gap of 2.44 eV, of which a film 500 nm thick on a mirror, with no reflection at its front, absorbs 3.8 by direct transitions. With only the radiative loss of a perfect absorber with that gap, a film's efficiency would be 7.4%.", "Spin–orbit coupling, which is left out, narrows the least direct gap by 0.08 eV, and may move the onsets by as much.", "The remaining notes are on the crystal's structure and ground state.", "The crystal's relaxation began in space group P-1 with 12 atoms in the primitive cell, and ended within 0.03 Å of the higher symmetry of space group C2/m."]}, "run_times": {"this_property": ["HSE06 single point with band energies (12 atoms, 64 k-points, bands at 1 k-point): 25 s on 16 vCPUs (Intel Xeon).", "r²SCAN+rVV10 single point with independent-particle optics (12 atoms, 84 k-points, 111 bands, k·p interpolation between the k-points): 31 s on 16 vCPUs (Intel Xeon).", "r²SCAN+rVV10 single point with independent-particle optics (12 atoms, 84 k-points, 1 k-point for the optics, 19 empty bands): 14 s on 16 vCPUs (Intel Xeon).", "Together these used 19 vCPU-minutes."]}}